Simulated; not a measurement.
{"formula": "KAc2(IO6)(O2)", "space_group": "P2/m", "property": "spin–orbit splittings at the band edges", "method": {"name": "r²SCAN with spin–orbit coupling", "program": "dft", "known_error": "In our tests on 11 semiconductors with no atom heavier than tellurium, r²SCAN's split-off energies were typically 5% under the measured ones (in Carrier and Wei, arXiv:cond-mat/0403409), while its gaps are usually too narrow, and its spin splittings have had only one test against measurement (Sakano et al., arXiv:1205.3005)."}, "notes": ["The bands, and so the gap, were made self-consistent with spin–orbit coupling, with no atom moved.", "The crystal has an inversion, which with time reversal keeps every level twofold, so no band's spins are split.", "Coordinates of k are in the reciprocal axes of the conventional cell.", "The remaining notes are on the crystal's structure and ground state.", "The gap in r²SCAN is typically 20 to 30% too narrow, by our tests."], "values": {"r²SCAN_gap_without_the_coupling_eV": 2.62, "r²SCAN_gap_with_the_coupling_eV": 2.61, "valence_top_at": "zone-boundary point k = (0.5, 0.5, −0.5)", "conduction_bottom_at": "Γ", "valence_spin_splitting_meV": 0, "valence_spin_splitting_coefficient_α_eV_Å": 0, "conduction_spin_splitting_meV": 0, "conduction_spin_splitting_coefficient_α_eV_Å": 0}, "structure": {"cell": {"a": 4.523, "b": 5.438, "c": 7.564, "beta": 105.12}, "sites": [["K", "1a", 0, 0, 0], ["Ac", "2n", 0.3819, 0.5, 0.7149], ["I", "1c", 0, 0, 0.5], ["O", "2m", 0.3181, 0, 0.7176], ["O", "2n", 0.162, 0.5, 0.998], ["O", "4o", 0.1803, 0.2575, 0.3967]], "relaxed_in": "r²SCAN", "starting_structure": "a calculated one from the Alexandria database"}, "ground_state": {"method": "r²SCAN", "program": "dft", "energy_above_hull_meV_per_atom": 34, "magnetic_order": "none"}, "notes_on_the_results": {"notes": ["Without the coupling, neither edge is a threefold level that lies clear of the other bands, so no split-off energy is given."]}, "run_times": {"this_property": ["r²SCAN+SOC single point with band energies (12 atoms, 60 k-points, with a search for the band edges over many further k-points): 3.5 min on 16 vCPUs (Intel Xeon)."]}}